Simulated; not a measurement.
{"formula": "Y2RuZn16", "space_group": "R3m", "property": "relaxed structure and formation energy", "method": {"name": "r²SCAN", "program": "dft", "known_error": "On alloys and other crystals with few anions or none in our tests, it missed measured formation enthalpies by 0.05 eV per atom and volumes by 1.5% on average. Its competing phases and elements may have used any of our builds. Put on one zero, their energies agreed within 0.13 meV per atom in nine of ten, but about one magnetic run in fifty ended in another state."}, "notes": ["A learned potential took the relaxation's first steps, and DFT finished it. No distortion of lower symmetry was looked for, except any that an order of spins or orbitals brings, so the crystal may be unstable against one.", "The hull is built from a list of measured and predicted phases of these elements, in the same method. Most of those were relaxed by a learned potential and then loosely by DFT, which in a few left the potential's cell as it was.", "In our tests the cohesive energies of 22 transition metals missed by 0.4 eV per atom on average, and a compound carries its elements' errors in proportion.", "The states at the Fermi level are averaged over about 0.1 eV.", "A label such as Y1 counts that element's sites, in the structure's order.", "The formation energy is relative to hcp Y (ferromagnetic in r²SCAN, unlike the real metal; the moments lower that metal by about 40 meV per Y atom), hcp Ru and hcp Zn.", "Our list of phases has no other structure of this formula, so none was compared."], "structure": {"cell": {"a": 8.873, "c": 12.902}, "sites": [["Y", "3a", 0, 0, 0], ["Y", "3a", 0, 0, 0.335], ["Ru", "3a", 0, 0, 0.5618], ["Zn", "3a", 0, 0, 0.762], ["Zn", "9b", 0.1637, 0.8363, 0.4923], ["Zn", "9b", 0.166, 0.834, 0.1432], ["Zn", "9b", 0.1725, 0.8275, 0.8427], ["Zn", "18c", 0.0465, 0.3794, 0.3244]], "relaxed_in": "r²SCAN", "before_relaxation": {"source": "a calculated one from the Alexandria database", "space_group": "R3m", "cell": {"a": 8.982, "c": 13.102}, "sites": [["Y", "3a", 0, 0, 0], ["Y", "3a", 0, 0, 0.3365], ["Ru", "3a", 0, 0, 0.5626], ["Zn", "3a", 0, 0, 0.763], ["Zn", "9b", 0.1628, 0.8372, 0.4926], ["Zn", "9b", 0.1657, 0.8343, 0.1423], ["Zn", "9b", 0.1733, 0.8267, 0.8442], ["Zn", "18c", 0.0457, 0.3787, 0.3248]]}}, "values": {"formation_energy_eV_per_atom": -0.269, "energy_above_hull_meV_per_atom": 15, "cohesive_energy_eV_per_atom": 2.27, "band_gap_eV": 0.0, "states_at_fermi_level_per_eV_per_atom": 0.36, "unenhanced_sommerfeld_coefficient_mJ_per_K2_per_mol_of_atoms": 0.86, "density_g_per_cm3": 7.5, "volume_Å3_per_atom": 15.43, "magnetic_order": "none", "dimensions_of_bonding": 3, "is_polar": true, "nearest_neighbours_Å": {"Zn–Zn": 2.51, "Ru–Zn": 2.58, "Y–Ru": 2.93, "Y–Zn": 3.07}, "neighbours": {"Y1": "19 Zn at 3.07 to 3.44 Å", "Y2": "1 Ru at 2.93 Å and 18 Zn at 3.15 to 3.55 Å", "Ru": "13 Zn at 2.58 to 2.83 Å and 1 Y at 2.93 Å", "Zn1": "1 Ru at 2.58 Å, 12 Zn (3 at 2.73, 3 at 2.85 and 6 at 2.88 Å) and 1 Y at 3.07 Å", "Zn2": "9 Zn at 2.51 to 2.73 Å, 1 Ru at 2.67 Å and 2 Y at 3.23 and 3.44 Å [icosahedron]", "Zn3": "8 Zn (4 at 2.55, 2 at 2.68 and 2 at 2.72 Å), 1 Ru at 2.80 Å and 3 Y (2 at 3.15 and 1 at 3.55 Å)", "Zn4": "9 Zn at 2.55 to 2.85 Å and 3 Y (1 at 3.21, 1 at 3.34 and 1 at 3.36 Å) [distorted icosahedron]", "Zn5": "9 Zn at 2.51 to 2.88 Å, 1 Ru at 2.83 Å and 2 Y at 3.18 and 3.19 Å [distorted icosahedron]"}, "lowest_mixture_of_other_formulas": [{"formula": "Y3Zn22", "space_group": "I4_1/amd", "share_of_atoms": 0.564, "formation_energy_eV_per_atom": -0.3, "structure_is_by_analogy": true}, {"formula": "YZn5", "space_group": "P6/mmm", "share_of_atoms": 0.226, "formation_energy_eV_per_atom": -0.345, "structure_is_from": "the Materials Project"}, {"formula": "RuZn3", "space_group": "I4/mmm", "share_of_atoms": 0.21, "formation_energy_eV_per_atom": -0.175, "structure_is_from": "the Materials Project"}], "energy_above_that_mixture_meV_per_atom": 15}, "notes_on_the_results": {"notes": ["No lower state came from starting with parallel or opposed spins."]}, "run_times": {"relaxation_and_ground_state": ["The learned potential PET-MAD, first guess at the structure, which DFT may not use (19 atoms): 12 s on 4 vCPUs (Intel Xeon).", "r²SCAN single point, 3 runs (19 atoms): from 13 s (112 k-points, light settings) to 20 s (32 k-points, spin-polarised) on 4 vCPUs (AMD EPYC), summing to 47 s.", "r²SCAN single point, 6 runs: from 11 s (19 atoms, 112 k-points, spin-polarised, light settings) to 62 s (38 atoms, 64 k-points, spin-polarised, light settings) on 16 vCPUs, summing to 2.5 min.", "r²SCAN relaxation (19 atoms, 175 k-points, 5 steps): 19 s on 16 vCPUs (AMD EPYC).", "r²SCAN single point with band energies (19 atoms, 175 k-points, bands at 98 k-points): 24 s on 16 vCPUs (AMD EPYC).", "Together these used 55 vCPU-minutes."]}}